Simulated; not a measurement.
{"formula": "Y6PdBr10", "space_group": "P-1", "property": "band gap", "method": {"name": "HSE06, without phonons or spin–orbit coupling, but for the values that name the coupling", "program": "dft", "known_error": "In our tests on nine compounds of Pd, Pt or Ir without moments, none an oxide, fluoride or chloride, HSE06 missed the measured gap by 0.3 eV on average, either way."}, "notes": ["Coordinates of k are in the reciprocal axes of the conventional cell."], "structure": {"cell": {"a": 7.213, "b": 9.058, "c": 9.062, "alpha": 108.76, "beta": 97.17, "gamma": 106.13}, "sites": [["Y", "2i", 0.0227, 0.6912, 0.9009], ["Y", "2i", 0.1254, 0.0423, 0.7455], ["Y", "2i", 0.3742, 0.1437, 0.1847], ["Pd", "1a", 0, 0, 0], ["Br", "2i", 0.0898, 0.371, 0.8206], ["Br", "2i", 0.2016, 0.7288, 0.637], ["Br", "2i", 0.2673, 0.084, 0.4645], ["Br", "2i", 0.373, 0.4702, 0.2781], ["Br", "2i", 0.4479, 0.8182, 0.0881]], "relaxed_in": "r²SCAN+rVV10", "starting_structure": "a calculated one from the Materials Project"}, "values": {"band_gap_eV": 0.71, "gap_type": "indirect", "valence_top_at": "zone-boundary point k = (0.5, 0, 0)", "conduction_bottom_at": "zone-boundary point k = (0.5, −0.5, 0)", "least_direct_gap_eV": 0.84, "least_direct_gap_at": "zone-boundary point k = (0.5, −0.5, 0)", "band_gap_with_spin_orbit_eV": 0.71}, "ground_state": {"method": "r²SCAN+rVV10", "program": "dft", "energy_above_hull_meV_per_atom": 14, "band_gap_eV": 0.44, "magnetic_order": "none"}, "notes_on_the_results": {"notes": ["Spin–orbit coupling doesn't change the gap in r²SCAN on this structure, and so is taken not to change HSE06's."]}, "run_times": {"this_property": ["HSE06 single point with band energies (17 atoms, 18 k-points, bands at 7 k-points): 27 s on 32 vCPUs (AMD EPYC).", "HSE06 single point (17 atoms, 18 k-points): 67 s on 32 vCPUs (AMD EPYC).", "r²SCAN single point, 2 runs (17 atoms): 11 s (36 k-points) and 14 s (80 k-points) on 16 vCPUs (AMD EPYC).", "r²SCAN single point with band energies, 3 runs (17 atoms, 48 k-points): from 14 s (bands at 15 k-points) to 25 s (bands at 155 k-points) on 16 vCPUs (AMD EPYC), summing to 56 s.", "r²SCAN+SOC single point with band energies (17 atoms, 36 k-points, with a search for the band edges over many further k-points): 28 s on 16 vCPUs (AMD EPYC).", "Together these used 79 vCPU-minutes.", "Of these, the runs added for a study of the band edges with spin–orbit coupling (methods run: r²SCAN, r²SCAN+SOC) used 29 vCPU-minutes.", "A calculation may also rest on runs that weren't added for it."]}}